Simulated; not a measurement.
{"formula": "TlBiTe2", "space_group": "R-3m", "property": "relaxed structure and ground state", "method": {"name": "revPBE+D3", "program": "dft", "in_general": "The crystal is relaxed with density functional theory in a plane-wave PAW code, using revPBE+D3, with spin. That is revPBE, a GGA functional, with the D3(BJ) correction for dispersion forces. DFT starts from a learned potential's guess (PET-MAD or PET-OMat) where that lies near the starting structure, and from the starting structure too where the guess goes far. A few collinear magnetic orders are tried wherever a moment survives, and the relaxation keeps the starting symmetry unless such an order lowers it. All this is at 0 K, for perfectly ordered crystals, without zero-point energy, spin–orbit coupling or a Hubbard U.", "caveats": ["Spin–orbit coupling, which is left out, may narrow or close this gap. In our tests on 266 insulators with bismuth, pooled over methods from PBE and r²SCAN to hybrids and G₀W₀, it took 0.45 eV off the gap in the median, and up to 1.7."]}, "structure": {"cell": {"a": 4.483, "c": 23.278}, "sites": [["Tl", "3a", 0, 0, 0], ["Bi", "3b", 0, 0, 0.5], ["Te", "6c", 0, 0, 0.2428]], "relaxed_in": "revPBE+D3", "starting_structure": "a calculated one from the Materials Project", "before_relaxation": {"space_group": "R-3m", "cell": {"a": 4.553, "c": 23.891}, "sites": [["Tl", "3a", 0, 0, 0], ["Bi", "3b", 0, 0, 0.5], ["Te", "6c", 0, 0, 0.2407]]}}, "values": {"volume_Å3_per_atom": 33.76, "density_g_per_cm3": 8.22, "formation_energy_eV_per_atom": -0.282, "band_gap_eV": 0.34, "least_direct_gap_eV": 0.34, "magnetic_order": "none"}, "measured": ["Measured at an unlisted temperature: a = 4.527 Å and c = 23.118 Å (Hockings and White, Acta Crystallographica 14, 328, 1961; COD 2310403). The relaxed volume is 1.3% smaller. Only the cell is compared, since that entry's coordinates are uncertain."], "notes_on_the_results": {"notes": ["Relaxed TlBiTe₂: space group R-3m, 4 atoms in the primitive cell, 33.76 Å³ per atom, 8.22 g/cm³", "Neighbours: Tl has 6 Te at 3.34 Å [TlTe₆ octahedron, angles 84 to 96°]. Bi has 6 Te at 3.14 Å [BiTe₆ octahedron]. Te has 3 Bi at 3.14 Å and 3 Tl at 3.34 Å.", "Formation energy: −0.282 eV per atom, from hcp Tl (space group P6_3/mmc), rhombohedral Bi (space group R-3m) and trigonal Te (space group P3_121).", "Magnetism: no moments survive from a start with parallel spins.", "Band gap (revPBE+D3): 0.34 eV, direct, at Γ. Spin–orbit coupling, which is left out, may narrow or close this gap. In our tests on 266 insulators with bismuth, pooled over methods from PBE and r²SCAN to hybrids and G₀W₀, it took 0.45 eV off the gap in the median, and up to 1.7."]}, "run_times": {"this_calculation": ["revPBE+D3 single point, 3 runs (4 atoms): from 5 s (108 k-points, light settings) to 8 s (64 k-points, spin-polarised) on 4 vCPUs (AMD EPYC), summing to 20 s.", "revPBE+D3 relaxation, 2 runs (4 atoms): 17 s (196 k-points, 6 steps) and 17 s (338 k-points, 4 steps) on 4 vCPUs (AMD EPYC).", "revPBE+D3 single point with band energies, 4 runs (4 atoms, 196 k-points): from 4 s (bands at 14 k-points) to 13 s (bands at 98 k-points) on 4 vCPUs (AMD EPYC), summing to 27 s.", "s-dftd3, D3 dispersion energies at several volumes (4 atoms): 1 s on 4 vCPUs (Intel Xeon).", "Together these used 5.5 vCPU-minutes."]}}